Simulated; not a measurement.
{"formula": "NbMoSe4", "space_group": "P-6m2", "property": "band gap", "method": {"name": "HSE06, without phonons or spin–orbit coupling", "program": "dft", "known_error": "In our one test on a magnet of a 4d or 5d metal HSE06's gap was about 2 eV wider than the measured one, and in 44 magnetic insulators of 3d metals it missed by 0.7 eV on average."}, "notes": ["Whether the gap is direct is judged in the zone of the magnetic cell, which is 4 times as large as the crystal's primitive cell and folds its bands.", "An atomic sphere holds only a third to three quarters of a 4d or 5d ion's spin.", "The remaining notes are on the crystal's structure and ground state.", "r²SCAN+rVV10 can give a metal moments that are too large, or that the real one lacks, and can choose the wrong order."], "caution": "Some of these results are doubtful; see the notes after them.", "structure": {"cell": {"a": 3.391, "c": 12.922}, "sites": [["Nb", "1a", 0, 0, 0], ["Mo", "1b", 0, 0, 0.5], ["Se", "2h", "1/3", "2/3", 0.131], ["Se", "2i", "2/3", "1/3", 0.3741]], "relaxed_in": "r²SCAN+rVV10", "starting_structure": "a calculated one from the Materials Project"}, "values": {"band_gap_eV": 0.14, "gap_type": "indirect", "least_direct_gap_eV": 0.18, "sizes_of_the_largest_moments_within_atomic_spheres_μB": {"Nb": 0.55}}, "ground_state": {"method": "r²SCAN+rVV10", "program": "dft", "energy_above_hull_meV_per_atom": 17, "band_gap_eV": 0.0, "magnetic_order": "antiferromagnetic"}, "notes_on_the_results": {"notes": ["HSE06 can hold up moments and open a false gap in a compound of a 4d or 5d metal that is really a metal, as many ruthenates and molybdates are.", "The remaining notes are on the crystal's structure and ground state.", "In its magnetic order, a distortion shifts atoms by up to 0.01 Å, which is averaged out in the structure that is given.", "The ground state's bands, in r²SCAN+rVV10, touch or overlap only slightly, and that functional can close a real gap."]}, "run_times": {"this_property": ["HSE06 single point with band energies, 2 runs (24 atoms, 32 k-points, bands at 4 k-points, spin-polarised): 1.8 to 4.0 min each on 32 vCPUs.", "PBEsol+U single point (24 atoms, 6 k-points, spin-polarised): 25 s on 4 vCPUs (AMD EPYC 9R45).", "HSE06 single point (24 atoms, 32 k-points, spin-polarised): 6.9 min on 32 vCPUs (AMD EPYC).", "Together these used 6.8 vCPU-hours."]}}